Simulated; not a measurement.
{"formula": "Rb3ScNp2O9", "space_group": "P-3m1", "property": "effective masses", "method": {"name": "r²SCAN without spin–orbit coupling or phonons, as the bare bands' conductivity masses, averaged over each edge's carriers at 300 K", "program": "The DFT code and BoltzTraP2 26.3.1"}, "notes": ["A carrier's mass is the harmonic mean over directions.", "The distance to the next band is the least at one k-point, among the states within 0.1 eV of the edge.", "The moments are held in their order, which a real crystal may have lost at 300 K. Another order, even of nearly the same energy, can halve or double a heavy mass.", "Values are capped at 50 mₑ. A heavier mass is only rough, and the interpolation's noise can make it far too light.", "In reality an actinide's 5f bands are much changed by spin–orbit coupling and by correlation, which are left out, so the figures for any edge that is made of them are only a rough guide.", "The remaining notes are on the crystal's structure and ground state.", "A partly filled 5f shell has several states in r²SCAN, and a calculation can end in one that is up to 0.1 eV per atom above the lowest, with another gap and another ranking of the magnetic orders.", "The ground state's moments on neptunium are the spins alone, without the orbital moments that spin–orbit coupling brings. The real moments on neptunium, and their order, may be quite different, or they may vanish.", "r²SCAN puts the filled 5f levels of neptunium too high and the empty ones too low, so the real gap may be much wider than r²SCAN's, as it was by 1.5 to 2 eV in our tests of three dioxides.", "With spin–orbit coupling a gap in r²SCAN is usually too narrow, so it needn't be nearer the real one than the gap without.", "r²SCAN can choose the wrong magnetic order, or give one to a crystal that really has none."], "caution": "Some of these results are doubtful; see the notes after them.", "values": {"electron_mass_mₑ": 4.8, "electron_masses_by_direction_mₑ": {"in the ab plane": 3.7, "along c": 12}, "electron_density_of_states_mass_mₑ": 7.2, "effective_density_of_conduction_states_at_300_K_per_cm3": 4.8e+20, "conduction_bottom_at": "Γ", "distance_to_the_next_conduction_band_of_its_spin_eV": 0.0, "hole_mass_mₑ": "over 50", "hole_masses_by_direction_mₑ": {"in the ab plane": "over 50", "along c": "over 50"}, "hole_density_of_states_mass_mₑ": 40, "effective_density_of_valence_states_at_300_K_per_cm3": 6.3e+21, "valence_top_at": "K", "distance_to_the_next_valence_band_of_its_spin_eV": 0.25}, "structure": {"cell": {"a": 5.958, "c": 7.305}, "sites": [["Rb", "1a", 0, 0, 0], ["Rb", "2d", "1/3", "2/3", 0.3366], ["Sc", "1b", 0, 0, 0.5], ["Np", "2d", "1/3", "2/3", 0.8256], ["O", "3e", 0.5, 0, 0], ["O", "6i", 0.1707, 0.8293, 0.6704]], "relaxed_in": "r²SCAN", "starting_structure": "a calculated one from the Alexandria database"}, "ground_state": {"method": "r²SCAN", "program": "dft", "energy_above_hull_meV_per_atom": 43, "magnetic_order": "antiferromagnetic"}, "notes_on_the_results": {"notes": ["Two bands of one spin meet at the conduction bottom, to within 5 meV.", "Holes, whose edge lies at K: 1800 mₑ in the ab plane and 230 along c, with a harmonic mean of 540. Their density-of-states mass, with all bands and valleys, is 39.8 mₑ. At the edge's own wavevector, the next band of its spin lies 0.25 eV lower. Among the states within 0.1 eV of the edge, that vertical distance is no smaller.", "The gap of these bands, 1.98 eV, is well under HSE06's, 3.36, so their edges may be other states than the real ones, or have other shapes."], "on_the_method": {"known_error": "We have no test on magnets or on bands as narrow as its electrons' and holes', whose masses depend strongly on the functional, and whose real carriers often hop as small polarons."}}, "run_times": {"this_property": ["r²SCAN single point with band energies, 5 runs (15 atoms, 240 k-points, spin-polarised): from 42 s (bands at 38 k-points) to 2.5 min (bands at 320 k-points) on 16 vCPUs (Intel Xeon), summing to 8.1 min.", "BoltzTraP2, band interpolation and Boltzmann transport (15 atoms, 20 bands, 235 irreducible k-points): 10 s on 4 vCPUs (Intel Xeon).", "Together these used 2.2 vCPU-hours."]}}